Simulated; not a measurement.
{"formula": "VRh2Cu", "space_group": "Pmmn", "property": "Bader charges", "method": {"name": "r²SCAN, with Bader's analysis of the density", "program": "our DFT code", "known_error": "In our tests on over 100 crystals, our DFT code's and VASP's mean charges of an element differed by 0.01 e in the median, and by about 0.3 e at most, in perchlorates, where our DFT code's match a calculation with all the electrons."}, "notes": ["A Bader charge is not an oxidation state: in a salt it's usually smaller, and in an alloy it also counts how the atoms share the space.", "Our own script averages the atoms' charges, and gives any maximum of the density on a bond between two like atoms of a non-metal or metalloid to those atoms.", "Electrons between the atoms, as in an electride, count as an atom's unless the density has a maximum there."], "structure": {"origin_choice": 2, "cell": {"a": 4.221, "b": 5.64, "c": 4.346}, "sites": [["V", "2a", 0.25, 0.25, 0.1991], ["Rh", "4e", 0.25, 0.0013, 0.7074], ["Cu", "2b", 0.25, 0.75, 0.1988]], "relaxed_in": "r²SCAN", "starting_structure": "a calculated one from the Alexandria database"}, "values": {"mean_charges_e": {"V": 1.27, "Rh": -0.64, "Cu": 0.01}, "mean_basin_volumes_Å3": {"V": 9.1, "Rh": 15.9, "Cu": 10.8}}, "ground_state": {"method": "r²SCAN", "program": "our DFT code", "energy_above_hull_meV_per_atom": 0, "magnetic_order": "none"}, "run_times": {"this_property": ["Our DFT code, r²SCAN single point with Bader charges (8 atoms, 864 k-points): 38 s on 4 vCPUs (AMD EPYC)."]}}